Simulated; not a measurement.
{"formula": "Cu2CoSiS4", "space_group": "I-42m", "property": "dielectric response", "method": {"name": "r²SCAN finite displacements for the vibrations and the Born charges, by forces and Berry phases, and PBEsol+U (U = 3.32 eV on Co) perturbation theory for the electronic permittivity, at 0 K, in its magnetic order and averaged over that order's domains", "program": "dft", "known_error": "In our tests on magnetic insulators, nearly all with a U, PBEsol's electronic permittivity on its own structures was typically 17% above the measured one (17 crystals, whose mean errors ran from 5 to 40%), and in CrN, where it stood in as it does here, both permittivities were about 35% above those of one measured film."}, "notes": ["The indices and the reflectance, at normal incidence, hold well below the gap and above the vibrations, and the polarisability is by Clausius and Mossotti's relation. A single permittivity is a mean over directions, and the single index and the reflectance follow from the mean electronic permittivity. The principal indices are listed lowest first, and the birefringence is their spread.", "Tensors have x along a and y in the plane of a and b, and a Born tensor is that of the atom at its site's listed position, with a row for each direction of the field.", "The listed frequencies are harmonic, at Γ and transverse, with each degenerate set given once. Stability away from Γ wasn't calculated.", "The static permittivity is for a cell that keeps its shape, so it leaves out any part from a piezoelectric strain.", "The remaining notes are on the crystal's structure and ground state.", "r²SCAN can choose the wrong magnetic order, or give one to a crystal that really has none."], "caution": "Some of these results are doubtful; see the notes after them.", "structure": {"cell": {"a": 5.195, "c": 10.418}, "sites": [["Cu", "4d", 0, 0.5, 0.25], ["Co", "2a", 0, 0, 0], ["Si", "2b", 0, 0, 0.5], ["S", "8i", 0.2376, 0.2376, 0.3785]], "relaxed_in": "r²SCAN", "starting_structure": "a measured one from the Crystallography Open Database"}, "values": {"static_permittivity": 12.1, "electronic_permittivity": 10.2, "ionic_permittivity": 1.87, "refractive_index": 3.19, "principal_refractive_indices": [3.18, 3.18, 3.224], "birefringence": 0.044, "reflectance_below_the_gap": 0.274, "electronic_polarisability_Å3_per_formula_unit": 25.3, "static_permittivity_tensor": [[12.5, 0, 0], [0, 12.5, 0], [0, 0, 11.3]], "electronic_permittivity_tensor": [[10.1, 0, 0], [0, 10.1, 0], [0, 0, 10.4]], "born_charges_e": [{"site": "Cu", "mean": 0.5, "tensor": [[0.5, 0.04, 0], [-0.04, 0.5, 0], [0, 0, 0.48]]}, {"site": "Co", "mean": 1.84, "tensor": [[2.26, 0, 0], [0, 2.26, 0], [0, 0, 1.0]]}, {"site": "Si", "mean": 3.13, "tensor": [[3.3, 0, 0], [0, 3.3, 0], [0, 0, 2.77]]}, {"site": "S", "mean": -1.49, "tensor": [[-1.64, -0.78, 0.21], [-0.78, -1.64, 0.21], [0.26, 0.26, -1.18]]}], "infrared_active_frequencies_cm-1": [94, 121, 144, 203, 219, 288, 304, 339, 474, 488], "permittivity_that_each_adds": [0.09, 0.04, 0.01, 0.02, 0.31, 0.06, 0.4, 0.06, 0.68, 0.21], "other_optical_frequencies_cm-1": [98, 298, 309, 340, 372], "highest_polar_longitudinal_frequency_cm-1": 503}, "ground_state": {"method": "r²SCAN", "program": "dft", "energy_above_hull_meV_per_atom": 0, "magnetic_order": "antiferromagnetic"}, "notes_on_the_results": {"notes": ["Perturbation theory here doesn't take r²SCAN with spin, so the electronic permittivity is PBEsol+U's, on the same structure. HSE06 gave no electronic permittivity. The response to a field didn't converge with the k-points of our usual mesh, and no finer one was run. So PBEsol stood in for HSE06, with a U of 3.32 eV on Co. In our tests PBEsol+U's value was 8 to 34% above HSE06's in seven magnets, and 81% in one with a narrow gap, so it doesn't compare well with another crystal's in HSE06.", "Of the 1.87 that the ions add to the mean permittivity, 0.68 comes from the vibration at 474 cm⁻¹ (kinetic energy 60% Si and 40% S), 0.40 from that at 304 cm⁻¹ (79% S and 15% Co) and 0.31 from that at 219 cm⁻¹ (36% S, 30% Co, 17% Cu and 17% Si). The polar vibrations' mean frequency, weighted by what each adds and taken over inverse squares, is 249 cm⁻¹.", "The lowest optical vibration's kinetic energy is 42% Cu, 35% Co and 20% S, and the highest one's 62% Si and 37% S.", "With so narrow a gap the electronic permittivity can be far off.", "For comparison, the crystal was relaxed again and calculated wholly in PBEsol, with a U of 3.32 eV on Co. Its volume there is 1.7% smaller. That gives a mean electronic permittivity of 10.45 and a static one of 12.2, with the lowest vibration at 91 cm⁻¹. That relaxation, and any run in PBEsol with phonons or Berry phases, count in this record's times, but not in its values.", "The remaining notes are on the crystal's structure and ground state.", "Without a U, the gap in r²SCAN of a compound with moments on an open d shell can be several times too narrow."]}, "run_times": {"this_property": ["r²SCAN finite-difference Γ-point phonons with their ground state (16 atoms, 98 k-points, spin-polarised): 28 min on 16 vCPUs (AMD EPYC).", "r²SCAN single point with Berry-phase polarisation, 25 runs (16 atoms, 7×7×7 k-mesh, spin-polarised): 2.6 to 11 min each on 16 vCPUs, summing to 2.4 h.", "HSE06 single point (16 atoms, 30 k-points, spin-polarised): 4.8 min on 16 vCPUs (AMD EPYC).", "HSE06 DFPT permittivity and Born charges with their ground state (16 atoms, 30 k-points, spin-polarised): 33 min on 32 vCPUs (AMD EPYC).", "PBEsol+U single point, 6 runs (16 atoms, spin-polarised): from 10 s (25 k-points, light settings) to 1.8 min (50 k-points) on 4 vCPUs, summing to 3.0 min.", "PBEsol+U single point, 3 runs (16 atoms, spin-polarised): from 18 s to 36 s (both of those: 144 k-points) on 16 vCPUs, summing to 88 s.", "PBEsol+U search for the lowest filling of the orbitals, 3 runs (16 atoms, 15 k-points, spin-polarised, light settings): 9 to 24 s each on 4 vCPUs, summing to 43 s.", "PBEsol+U single point with band energies, 5 runs (16 atoms, 144 k-points, spin-polarised): from 18 s (bands at 11 k-points) to 1.9 min (bands at 154 k-points) on 16 vCPUs, summing to 4.5 min.", "PBEsol+U DFPT permittivity and Born charges with their ground state (16 atoms, 98 k-points, 256-point k-mesh for the field's response in a reduced basis, spin-polarised): 8.6 min on 16 vCPUs (AMD EPYC).", "PBEsol+U relaxation (16 atoms, 72 k-points, spin-polarised, 5 steps): 2.3 min on 16 vCPUs (Intel Xeon).", "PBEsol+U DFPT Γ-point phonons, permittivity and Born charges with their ground state (16 atoms, 98 k-points, 256-point k-mesh for the field's response in a reduced basis, spin-polarised): 44 min on 16 vCPUs (AMD EPYC).", "Together these used 81 vCPU-hours."]}}